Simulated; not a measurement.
{"formula": "Ba2MgSi2O7", "space_group": "P-42_1m", "property": "core-level shift in X-ray photoemission", "of": {"line": "Ba 3d", "reference": "barium, in space group 229"}, "method": {"name": "r²SCAN without spin–orbit coupling, with a core electron taken out of one atom in a supercell of 48 atoms, and the valence electrons relaxed (ΔSCF). Our own script subtracts the reference crystal's result", "program": "VASP 6.6.1, with our DFT code and pydefect 0.10.1 for a charged supercell's images", "known_error": "In our tests on 16 lines of oxides with a gap, 11 shifts were 0.4 to 1.5 eV above the measured ones, by 1.1 on average, and the others, which were Ti's and those of the narrow-gap Bi₂O₂Se, were up to 0.8 below them."}, "notes": ["The hole leaves the supercell charged. The screening part includes a correction of +0.82 eV for its periodic images, with the electrons' permittivity of 2.8 to 2.9 that our DFT code gives in r²SCAN.", "Counted from the valence band's top, as the known error's measurements of such crystals are too, a shift tells as much of that top as of the atom's charge. Counted from the Fermi level, as most spectra are, the line would lie higher by up to that top's real distance from the conduction band. The top is r²SCAN's, whose error differs between kinds of state, so a small shift between two crystals with unlike tops may be the functional's.", "A positive shift is a higher binding energy than the reference's. The initial-state part is from the level's depth in the ground state, and the screening part is positive where the hole is screened less well than in the reference. Satellites, vibrations and surfaces are left out.", "The level's depth is from the crystal's own cell, and the screening part from two runs of the supercell with the same settings, with the hole and without. There the hole's atom is a species of its own, and the others may have softer PAW files.", "The reference was calculated at its measured structure.", "The remaining notes are on the crystal's structure and ground state.", "The gap in r²SCAN is typically 20 to 30% too narrow, by our tests."], "structure": {"cell": {"a": 8.214, "c": 5.424}, "sites": [["Ba", "4e", 0.1648, 0.6648, 0.4899], ["Mg", "2a", 0, 0, 0], ["Si", "4e", 0.3629, 0.8629, 0.0448], ["O", "2c", 0, 0.5, 0.8616], ["O", "4e", 0.3593, 0.8593, 0.7487], ["O", "8f", 0.0778, 0.1944, 0.8226]], "relaxed_in": "r²SCAN", "starting_structure": "a calculated one from the Materials Project"}, "values": {"binding_energy_from_the_valence_band_top_eV": 777.77, "binding_energy_shift_eV": -2.73, "initial_state_part_eV": -5.08, "screening_part_eV": 2.35, "counted_from": "the valence band's top", "reference_counted_from": "the Fermi level"}, "ground_state": {"method": "r²SCAN", "program": "our DFT code", "energy_above_hull_meV_per_atom": 0, "magnetic_order": "none"}, "run_times": {"this_property": ["Our DFT code, r²SCAN DFPT permittivity and Born charges with their ground state (24 atoms, 24 k-points, further k-points of its own for the field's response): 16 s on 16 vCPUs (AMD EPYC).", "pydefect, image-charge correction: 2 s on 4 vCPUs (Intel Xeon).", "Its runs, timed or not, include those on its reference."]}}